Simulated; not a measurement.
{"formula": "C14H17FN2O2S", "space_group": "P2_1", "property": "spin–orbit splittings at the band edges", "method": {"name": "r²SCAN with spin–orbit coupling", "program": "dft", "known_error": "In our tests on 11 semiconductors with no atom heavier than tellurium, r²SCAN's split-off energies were typically 5% under the measured ones (in Carrier and Wei, arXiv:cond-mat/0403409), while its gaps are usually too narrow, and its spin splittings have had only one test against measurement (Sakano et al., arXiv:1205.3005)."}, "notes": ["The bands, and so the gap, were made self-consistent with spin–orbit coupling, with no atom moved.", "Coordinates of k are in the reciprocal axes of the conventional cell.", "The remaining notes are on the crystal's structure and ground state.", "In a crystal of molecules, the gap in r²SCAN+rVV10 was typically 35 to 45% narrower than by G₀W₀ in our tests."], "structure": {"cell": {"a": 5.817, "b": 10.77, "c": 10.978, "beta": 102.02}, "sites": [["C", "2a", 0.0269, 0, 0.1613], ["C", "2a", 0.0457, 0.4748, 0.9655], ["C", "2a", 0.0711, 0.8524, 0.8493], ["C", "2a", 0.0956, 0.9004, 0.9776], ["C", "2a", 0.1102, 0.6046, 0.4291], ["C", "2a", 0.1368, 0.0954, 0.5461], ["C", "2a", 0.154, 0.3279, 0.2408], ["C", "2a", 0.2036, 0.737, 0.4492], ["C", "2a", 0.2389, 0.9539, 0.2286], ["C", "2a", 0.2768, 0.5115, 0.5051], ["C", "2a", 0.2813, 0.7692, 0.8524], ["C", "2a", 0.305, 0.8493, 0.0463], ["C", "2a", 0.3774, 0.8785, 0.1711], ["C", "2a", 0.3882, 0.1916, 0.9846], ["H", "2a", 0.0829, 0.5553, 0.7913], ["H", "2a", 0.0828, 0.8026, 0.3929], ["H", "2a", 0.1308, 0.1246, 0.4501], ["H", "2a", 0.1683, 0.2456, 0.2988], ["H", "2a", 0.2093, 0.512, 0.0187], ["H", "2a", 0.2013, 0.0002, 0.5578], ["H", "2a", 0.2009, 0.4185, 0.4991], ["H", "2a", 0.2205, 0.7607, 0.5475], ["H", "2a", 0.261, 0.155, 0.6081], ["H", "2a", 0.2306, 0.246, 0.9492], ["H", "2a", 0.2985, 0.9747, 0.3264], ["H", "2a", 0.3138, 0.3591, 0.2138], ["H", "2a", 0.3119, 0.5411, 0.6024], ["H", "2a", 0.3758, 0.7459, 0.4251], ["H", "2a", 0.3634, 0.1363, 0.0639], ["H", "2a", 0.4429, 0.5082, 0.4738], ["H", "2a", 0.423, 0.1319, 0.9102], ["O", "2a", 0.3269, 0.5795, 0.2357], ["O", "2a", 0.3277, 0.71, 0.766], ["N", "2a", 0.0036, 0.923, 0.7316], ["N", "2a", 0.4112, 0.7719, 0.9718], ["S", "2a", 0.0846, 0.5763, 0.26], ["F", "2a", 0.4183, 0.3341, 0.7625]], "relaxed_in": "r²SCAN+rVV10", "starting_structure": "a measured one from the Crystallography Open Database"}, "values": {"r²SCAN_gap_without_the_coupling_eV": 3.43, "r²SCAN_gap_with_the_coupling_eV": 3.43, "valence_top_at": "Γ", "conduction_bottom_at": "zone-boundary point k = (0.5, 0, 0)", "valence_spin_splitting_meV": 0, "valence_spin_splitting_coefficient_α_eV_Å": "under 0.05", "conduction_spin_splitting_meV": 0, "conduction_spin_splitting_coefficient_α_eV_Å": "under 0.05"}, "ground_state": {"method": "r²SCAN+rVV10", "program": "dft", "energy_above_hull_meV_per_atom": 244, "magnetic_order": "none"}, "notes_on_the_results": {"notes": ["Without the coupling, neither edge is a threefold level that lies clear of the other bands, so no split-off energy is given.", "Spins at the valence edge: the band's two branches lie within 1 meV of each other. Near Γ they have no splitting that is linear in k, or one with a coefficient under 0.05 eV Å.", "Spins at the conduction edge: the band's two branches lie within 1 meV of each other. Near the zone-boundary point k = (0.5, 0, 0) they have no splitting that is linear in k, or one with a coefficient under 0.05 eV Å."]}, "run_times": {"this_property": ["r²SCAN single point, 2 runs (74 atoms): 28 s (16 k-points) and 37 s (60 k-points) on 16 vCPUs (Intel Xeon).", "r²SCAN single point with band energies, 2 runs (74 atoms, 16 k-points): 15 s (bands at 23 k-points) and 38 s (bands at 50 k-points) on 16 vCPUs.", "r²SCAN+SOC single point with band energies (74 atoms, 16 k-points, with a search for the band edges over many further k-points): 3.4 min on 16 vCPUs (Intel Xeon).", "Together these used 85 vCPU-minutes."]}}